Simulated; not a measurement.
{"formula": "Cu5O4(PO4)2", "space_group": "P2_1/c", "property": "plasma frequency and Fermi velocity", "method": {"name": "r²SCAN", "program": "The DFT code and BoltzTraP2 26.3.1", "known_error": "In our tests on 28 metals, its plasma frequencies missed the measured ones by 13% in the median and were mostly too high, most of all in the magnets Fe and FeSn, at 1.7 and 2.6 times the measured."}, "notes": ["BoltzTraP2 interpolated the bands from 8389 irreducible k-points. The sums over the Fermi surface are at 300 K, without spin–orbit coupling. The plasma frequency is Drude's, unscreened. All electrons are taken to have one mean free path λ, which isn't calculated. Correlations that make electrons heavier are left out.", "These are the figures of the magnetic order that is given, and can change much with that order.", "The remaining notes are on the crystal's structure and ground state.", "Without a U, r²SCAN can turn an insulating oxide or halide with moments into a metal.", "r²SCAN can give a metal moments that are too large, or that the real one lacks, and can choose the wrong order."], "caution": "Some of these results are doubtful; see the notes after them.", "values": {"plasma_frequency_eV": 0.64, "rms_fermi_velocity_1e5_m_per_s": 1.37, "resistivity_times_mean_free_path_1e-16_ohm_m2": 180, "lowest_plasma_frequency_eV": 0.25, "highest_plasma_frequency_eV": 1.01, "resistivity_times_mean_free_path_along_best_axis_1e-16_ohm_m2": 78.2, "resistivity_times_mean_free_path_along_worst_axis_1e-16_ohm_m2": 891, "spin_polarisation_of_current_percent": 97}, "structure": {"cell": {"a": 4.548, "b": 10.19, "c": 8.76, "beta": 92.48}, "sites": [["Cu", "2a", 0, 0, 0], ["Cu", "4e", 0.0308, 0.2367, 0.3665], ["Cu", "4e", 0.0492, 0.5693, 0.864], ["P", "4e", 0.4858, 0.6937, 0.3885], ["O", "4e", 0.135, 0.0868, 0.8299], ["O", "4e", 0.1427, 0.578, 0.0729], ["O", "4e", 0.262, 0.7161, 0.7921], ["O", "4e", 0.3022, 0.6184, 0.5026], ["O", "4e", 0.3295, 0.2051, 0.518], ["O", "4e", 0.3258, 0.1133, 0.2118]], "relaxed_in": "r²SCAN", "starting_structure": "a calculated one from the Materials Project"}, "ground_state": {"method": "r²SCAN", "program": "dft", "energy_above_hull_meV_per_atom": 111, "magnetic_order": "ferromagnetic", "kind_of_order_is_decided_in_this_method": false}, "notes_on_the_results": {"notes": ["The plasma frequency is 1.01 eV at 19° from [101], 0.38 along b and 0.25 at 17° from [10−1], with a root mean square of 0.64.", "The resistivity times λ is 78.2 × 10⁻¹⁶ Ω m² at 19° from [101], 362 along b and 891 at 16° from [10−1], with a harmonic mean of 180.", "The mean plasma frequency is 0.64 eV for the majority spin and 0.08 eV for the minority spin, which add in squares. In these sums the two spins have 0.09 and 0.00 states per eV and atom. With one relaxation time, the current's spin polarisation is 97%, in favour of the majority spin.", "In this method it has few carriers, whose number rests on a slight overlap of the bands, so these figures are only rough.", "The remaining notes are on the crystal's structure and ground state.", "Another structure of this formula, one from the Materials Project in space group P-1, lies 19 meV per atom below the crystal.", "The magnetic order is undecided, since the lowest states are too close to rank with confidence."]}, "run_times": {"this_property": ["r²SCAN single point with band energies, 66 runs (38 atoms, 216 k-points, spin-polarised): from 71 s (bands at 64 k-points) to 7.3 min (bands at 247 k-points) on 16 vCPUs, summing to 3.2 h.", "BoltzTraP2, band interpolation and Boltzmann transport, 5 runs (38 atoms): from 3 s (16 bands, 64 irreducible k-points) to 80 s (17 bands, 3,134 irreducible k-points) on 4 vCPUs (AMD EPYC), summing to 98 s.", "BoltzTraP2, band interpolation and Boltzmann transport (38 atoms, 17 bands, 8,389 irreducible k-points): 6.0 min on 32 vCPUs (AMD EPYC).", "Together these used 55 vCPU-hours."]}}